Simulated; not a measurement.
{"formula": "Y3ScIr8", "space_group": "R3m", "property": "plasma frequency and Fermi velocity", "method": {"name": "r²SCAN", "program": "The DFT code and BoltzTraP2 26.3.1", "known_error": "In our tests on 28 metals, its plasma frequencies missed the measured ones by 13% in the median and were mostly too high, most of all in the magnets Fe and FeSn, at 1.7 and 2.6 times the measured."}, "notes": ["BoltzTraP2 interpolated the bands from 728 irreducible k-points. The sums over the Fermi surface are at 300 K, without spin–orbit coupling. The plasma frequency is Drude's, unscreened. All electrons are taken to have one mean free path λ, which isn't calculated. Correlations that make electrons heavier are left out."], "caution": "The crystal's structure or ground state is in some doubt; see the notes after the results.", "structure": {"cell": {"a": 5.3, "c": 25.969}, "sites": [["Y", "3a", 0, 0, 0], ["Y", "3a", 0, 0, 0.126], ["Y", "3a", 0, 0, 0.5031], ["Sc", "3a", 0, 0, 0.6273], ["Ir", "3a", 0, 0, 0.3136], ["Ir", "3a", 0, 0, 0.8138], ["Ir", "9b", 0.1664, 0.8336, 0.8981], ["Ir", "9b", 0.1672, 0.8328, 0.3962]], "relaxed_in": "r²SCAN", "starting_structure": "a calculated one from the Alexandria database"}, "values": {"plasma_frequency_eV": 2.55, "rms_fermi_velocity_1e5_m_per_s": 2.77, "resistivity_times_mean_free_path_1e-16_ohm_m2": 23.7, "lowest_plasma_frequency_eV": 2.51, "highest_plasma_frequency_eV": 2.58, "resistivity_times_mean_free_path_along_best_axis_1e-16_ohm_m2": 23.3, "resistivity_times_mean_free_path_along_worst_axis_1e-16_ohm_m2": 24.7}, "ground_state": {"method": "r²SCAN", "program": "dft", "energy_above_hull_meV_per_atom": 14, "magnetic_order": "none"}, "notes_on_the_results": {"notes": ["The plasma frequency is 2.58 eV in the ab plane and 2.51 along c, with a root mean square of 2.55. On their own k-mesh, these sums have 0.57 states per eV and atom at the Fermi level.", "The resistivity times λ is 23.3 × 10⁻¹⁶ Ω m² in the ab plane and 24.7 along c, with a harmonic mean of 23.7.", "The remaining notes are on the crystal's structure and ground state.", "Spin–orbit coupling takes the ground state's density of states at the Fermi level from 0.54 to 0.69 per eV per atom. So large a change may come from a sharp peak, and is then unreliable."]}, "run_times": {"this_property": ["r²SCAN single point with band energies (12 atoms, 256 k-points, bands at 48 k-points): 42 s on 4 vCPUs (Intel Xeon).", "r²SCAN single point with band energies, 6 runs (12 atoms, 256 k-points): from 19 s (bands at 132 k-points) to 78 s (bands at 728 k-points) on 16 vCPUs (Intel Xeon), summing to 4.6 min.", "BoltzTraP2, band interpolation and Boltzmann transport, 4 runs (12 atoms, 9 bands): from 2 s (48 irreducible k-points) to 5 s (728 irreducible k-points) on 4 vCPUs (AMD EPYC), summing to 12 s.", "Together these used 77 vCPU-minutes."]}}